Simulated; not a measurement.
{"formula": "Na2UF8", "space_group": "I4/mmm", "property": "point defect", "of": {"defect": "interstitial U"}, "method": {"name": "r²SCAN supercell at one k-point, searched from several starting structures in PBEsol, corrected for its size, and set against HSE06's band edges", "program": "VASP 6.6.1, with our DFT code for the band edges and the permittivity, and pydefect 0.10.1 for the correction"}, "notes": ["Charges from +6 to 0 were calculated, in a supercell of 55 atoms whose images lie 10.1 Å apart. There, at one mean-value k-point, away from Γ, VASP relaxed 20 defect structures with PBEsol, and then, with r²SCAN, the best at each charge that the defect held. A relaxation stops, often at its first step in the second functional, once it is predicted to gain under 4 meV more in the first or 8 meV in the second, and that gain is counted. One that runs out of steps may have up to 50 meV left. The size correction (after Kumagai and Oba) uses a static permittivity of 4.5 to 6.3 by axis.", "The band edges are HSE06's, by our DFT code, 4.7 eV apart. Aligned by the mean electrostatic potential, HSE06's valence-band top lies 1.05 eV below r²SCAN's, and its conduction-band bottom 0.40 eV above r²SCAN's, whose gap is 3.22 eV with the supercell's settings. These values leave out spin–orbit coupling, which narrows the ground state's gap by 0.18 eV. Unless it is said below, a deep level stays put while those edges move, so its depth changes by that edge's shift.", "Each charge's spin was chosen at a k-point that splits degenerate levels, and in PBEsol unless another came close there, so a higher one may be the true one. Only its likeliest places were calculated, so a lower one may have been missed. Only the nearest neighbours are listed, so longer bonds may be left out.", "The remaining notes are on the crystal's structure and ground state.", "In our tests against measurement, r²SCAN bound uranium's fluorides and chlorides too strongly, by 0.06 to 0.24 eV per atom, and most at its highest valences.", "Where empty 5f levels set the gap, that in r²SCAN can be far narrower than a hybrid functional's, and we haven't tested it against measurement.", "With spin–orbit coupling a gap in r²SCAN is usually too narrow, so it needn't be nearer the real one than the gap without."], "caution": "Some of these results are doubtful; see the notes after them.", "structure": {"cell": {"a": 5.497, "c": 10.466}, "sites": [["Na", "4d", 0, 0.5, 0.25], ["U", "2a", 0, 0, 0], ["F", "16m", 0.2215, 0.2215, 0.1182]], "relaxed_in": "r²SCAN", "starting_structure": "a calculated one from the Materials Project"}, "values": {"stable_charges": null, "transition_levels": null, "formation_energy_with_fermi_level_at_valence_band_top_eV": null, "formation_energy_with_fermi_level_in_mid_gap_eV": null}, "ground_state": {"method": "r²SCAN", "program": "our DFT code", "energy_above_hull_meV_per_atom": 0, "magnetic_order": "none"}, "notes_on_the_results": {"notes": ["The defect's levels aren't settled, since at a charge of +3 and +1 a run didn't finish or didn't settle, and at a charge of +6, +2 and 0 the whole cell rearranged. Started from the same rearrangement, the perfect supercell gains nothing that matters in PBEsol, so the rearrangement is the defect's own, and reaches too far for this cell.", "The study goes on without counting those runs of the defect, so none of the numbers below is settled. That leaves no calculated state at a charge of +3 and +1, though one there may be stable. It may lie far lower, so any formation energy below may be far too high, and any charge beyond those that were calculated is a guess. As the Fermi level rises through the gap, the defect's charge goes from +6 to +5, then +4, then +2, then +1, then 0. (+6/+5) lies 0.34 eV above the valence-band top and 4.32 eV below the conduction-band bottom. (+5/+4) lies 1.64 eV above the valence-band top and 3.03 eV below the conduction-band bottom. (+4/+2) isn't settled: at a charge of +3, a state that holds its electron may be missing. Whatever that state's energy, the charges +4 and +2 cross 2.45 eV above the valence-band top and 2.21 eV below the conduction-band bottom. The charge of +2 may not be stable at all, since the state at a charge of +3 may lie lower. (+2/+1) isn't settled: at a charge of +1, a state that holds its electron may be missing. (+1/0) isn't settled: at a charge of +1, a state that holds its electron may be missing. It isn't known whether the defect can turn negative.", "At a charge of +4, with two unpaired electrons and 65% of the atoms' spin on one U, it has 8 F at 2.23 Å. At a charge of +5, with one unpaired electron and 92% of the atoms' spin on one U, it has 8 F at 2.19 Å. At a charge of +2, with four unpaired electrons and 92% of the atoms' spin on five U, it has 8 F at 2.21 Å. At a charge of +6, it has 8 F at 2.12 Å.", "Formation energy, not settled: 2.97 eV with the Fermi level in mid-gap (−8.33 eV at the valence-band top and 7.36 eV or less at the conduction-band bottom), under the conditions of growth that favour the defect most, with a chemical potential, counted from the element at 0 K, of −16.12 eV for U, in equilibrium with solid Na₃UF₈ from the Materials Project and solid NaUF₆ from our own calculations. Under the conditions that favour it least, it costs 2.40 eV more. Where the energy is below zero, the defect would form until it had moved the Fermi level.", "At a charge of +5 the defect can capture an electron from the conduction-band bottom, which frees 3.03 eV. Its luminescence isn't settled, since its levels aren't, so these numbers are only for information. The atoms then move, by 1.2 amu^½ Å in mass-weighted distance, and give 0.01 eV to phonons, so the emission peaks at 3.02 eV. By the forces that set off that motion, the phonons' mean energy is 50 meV, and so the Huang–Rhys factor is 0.2. That makes the band 0.05 eV wide at half its height in the cold, and 0.06 eV at 300 K. The two states' parabolas cross 227.5 eV up, which is the classical barrier to capture without light. Any error in HSE06's gap passes into these energies.", "At a charge of +6, +4, +3, +2, +1 and 0 at least one starting structure didn't settle, or rearranged the whole cell, and is left out. Where U has a partly filled d or f shell, its levels are less sure, since r²SCAN misplaces such a shell. Much of the conduction-band bottom lies on U, whose 5f levels r²SCAN misplaces, so the defect's levels are less sure than usual. At a charge of +6 the correction for the cell's size is 11.9 eV. It takes the charge as a point, and hasn't been tested here at so high a charge, so what rests on that state is less sure than usual.", "These further numbers aren't settled. Another state at a charge of +6 isn't counted, since the whole cell rearranged. If it is counted, then by r²SCAN's own states, at +6, +5, +4, +2 and 0, (+6/+5) lies 1.22 eV above the valence-band top, and (+2/0) lies 0.12 eV below the conduction-band bottom."], "on_the_method": {"known_error": "This sort of defect wasn't checked systematically, but donors' levels deeper than 0.1 eV were 0.4 eV from measured ones on average, and anion vacancies' 0.6 eV; formation energies were 0.5 eV off for Schottky and Frenkel pairs, nearly all in halides, and a like calculation of neutral oxygen vacancies was 0.8 eV off."}}, "run_times": {"this_property": ["Our DFT code, r²SCAN single point (11 atoms, 75 k-points): 13 s on 4 vCPUs (Intel Xeon).", "Our DFT code, HSE06 single point with band energies (11 atoms, 32 k-points, bands at 1 k-point): 14 s on 16 vCPUs (AMD EPYC).", "Our DFT code, r²SCAN single point with band energies (11 atoms, 147 k-points, bands at 4 k-points): 9 s on 4 vCPUs (Intel Xeon).", "Our DFT code, r²SCAN DFPT Γ-point phonons, permittivity and Born charges with their ground state (11 atoms, 75 k-points): 88 s on 16 vCPUs (AMD EPYC).", "pydefect, finite-size charge corrections, 22 runs: 2 to 3 s each on 4 vCPUs (AMD EPYC), summing to 50 s.", "Its runs, timed or not, include those on the perfect crystal, and any on an element, but not those behind its hull of competing phases."]}}